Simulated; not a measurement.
{"material": "P6₃/m Si₃N₄(10-10) on P6₃/mmc Ti(0001), which rearranged", "what": "A dielectric film's permittivity, and the inverse capacitance of its ideal interface, calculated in r²SCAN+rVV10", "check_against_measurements": "The interface capacitance from this method failed its check against measurements, so it is only an ideal, abrupt interface's and shouldn't be taken for a real device's. On six measured capacitors it did worse than guessing, being about 60 m²/F too low for two of amorphous Al₂O₃, for which sapphire stood in, and from 7 too low to 9 too high for the others. The permittivities were far better than guessing, but also missed the bars that were set beforehand: the static one through a few crystals with soft modes, and the electronic one narrowly.", "cell": {"method": "Both lattices are from r²SCAN+rVV10 in VASP, and the electrode is strained to fit the film. This is the pair's smallest fit, whose faces needn't be those that would grow. The learned potential PET-MAD, with D3's dispersion, relaxed 32 placings and chose the endings and how the two lie. r²SCAN+rVV10 in our DFT code then relaxed the stack to 0.01 eV/Å, within any symmetry that it nearly had, and with the electrode's last 3 Å held where that potential left it. The DFT runs have no spin. It wasn't searched for unstable modes, and nothing tests whether the two would react.", "film": {"bulk_lattice_lengths_A": [7.597, 7.597, 2.903], "atoms": 112, "thickness_between_outer_atoms_A": 24.6, "plane_at_the_interface_before_relaxing": "2 N and 2 Si"}, "electrode": {"bulk_lattice_lengths_A": [2.93, 2.93, 4.638], "atoms": 30, "thickness_between_outer_atoms_A": 9.6, "plane_at_the_interface_before_relaxing": "6 Ti", "strain_in_the_plane": "−0.2% and −0.9%"}, "shortest_distance_across": "2.16 Å, from the electrode's Ti to the film's N"}, "warnings": ["Some of these results are doubtful; see the notes after them."], "definitions": "The permittivity is along the film's normal. For a film of thickness t, 1/C per area is t/(ε ε₀) plus this one interface's inverse capacitance, and a capacitor's other interface adds its own. t counts from where the film would begin if all its atoms had the density of its middle, and each Å by which that plane is moved into the film adds 11.29/ε m²/F. A negative value only means that the film acts thinner than t. The added oxide thickness is the same quantity in Å of SiO₂. The electrode's imperfect screening is included. A small part of that, the Fermi level's rise within its bands, was worked out from its levels outside the program. Here t counts from 0.58 Å above the electrode's highest atom. Our DFT code's own output counts t from the input's dielectric_boundary, midway between the two sides, and lacks that small part, so it prints another value.", "with_relaxed_ions": {"method": "r²SCAN+rVV10, on 9×2 k-points with 0.15 eV of Gaussian smearing. A charged sheet over the film draws in 3×10¹² electrons per cm², and the values come from a straight line through the potential's change in the film. The ions relax in its field, at 0 K, with the film free along its normal and in shear but clamped in its plane. Constant forces cancel those that the first relaxation left.", "program": "Our DFT code (PAW, 500 eV)", "known_error": "The permittivity was a median of 4% from measurements at room temperature, on 39 crystals, but four of the five measured above 30 came out 18 to 110% too high. The inverse capacitance failed its check, and in trials on about 40 stacks a thicker film, a tighter relaxation or an electrode's finer k-mesh moved it by up to 0.8 m²/F, but for one that then fell into another structure.", "errors_from_the_lines_bend_and_any_leak_alone": {"permittivity": 0.07, "inverse_capacitance_m2_per_F": 0.2}, "static_permittivity": 7.8, "inverse_interface_capacitance_m2_per_F": -1.1, "added_oxide_thickness_A": -0.4}, "with_frozen_ions": {"method": "r²SCAN+rVV10, on 9×2 k-points with 0.15 eV of Gaussian smearing. A charged sheet over the film draws in 3×10¹² electrons per cm², and the values come from a straight line through the potential's change in the film. The ions are frozen.", "program": "Our DFT code (PAW, 500 eV)", "known_error": "The permittivity was 5% too high on average, against 36 measured crystals. This inverse capacitance wasn't compared with measurements. A k-mesh twice as fine moved it by up to 0.3 m²/F on ten electrodes. VASP repeated it within 0.5 on five of the six stacks that had a value in both codes.", "errors_from_the_lines_bend_and_any_leak_alone": {"permittivity": 0.02, "inverse_capacitance_m2_per_F": 0.2}, "electronic_permittivity": 4.02, "inverse_interface_capacitance_m2_per_F": -1.7, "added_oxide_thickness_A": -0.6}, "bulk_crystal": {"method": "The dielectric response of the film's bulk crystal in r²SCAN+rVV10, along the film's normal, at 0 K and in a fixed cell", "program": "our DFT code", "known_error": "Against measurements, the electronic value was 5% too high on average (41 crystals). The static one was a median of 5% off (43), but up to 60% too high where a mode is soft, and over three times too high in rutile.", "pressure_at_this_lattice_GPa": 0.1, "static_permittivity": 7.77, "electronic_permittivity": 4.01}, "structure": {"about": "As relaxed above. The first 112 atoms are the film's.", "cell_in_the_plane_A": [[2.903, 0.0], [0.0, 15.194]], "symbols": "Si N N N Si Si N N Si Si N N N Si Si N N N Si Si N N Si Si N N N Si Si N N N Si Si N N Si Si N N N Si Si N N N Si Si N N Si Si N N N Si Si N N N Si Si N N Si Si N N N Si Si N N N Si Si N N Si Si N N N Si Si N N N Si Si N N Si Si N N N Si Si N N N Si Si N N Si Si N N N Si Ti Ti Ti Ti Ti Ti Ti Ti Ti Ti Ti Ti Ti Ti Ti Ti Ti Ti Ti Ti Ti Ti Ti Ti Ti Ti Ti Ti Ti Ti", "positions_A": "0.73 3.01 41.03; 2.18 7.07 41.40; 2.18 2.32 41.51; 0.73 4.66 40.81; 2.18 5.66 40.59; 2.18 0.82 40.53; 0.73 1.35 39.55; 2.18 6.00 38.87; 0.73 6.07 37.97; 0.73 1.49 37.77; 2.18 2.34 37.32; 0.73 4.70 36.93; 0.73 -0.08 37.02; 2.18 3.88 36.50; 0.73 7.29 35.30; 2.18 3.67 34.79; 2.18 6.47 34.81; 0.73 1.26 34.58; 2.18 2.09 34.11; 2.18 5.07 33.78; 0.73 5.11 32.82; 2.18 2.27 32.39; 0.73 2.31 31.45; 0.73 5.28 31.10; 2.18 6.12 30.64; 0.73 0.91 30.43; 0.73 3.69 30.42; 2.18 0.10 29.93; 0.73 3.48 28.70; 2.18 7.49 28.22; 2.18 2.67 28.20; 0.73 5.06 28.00; 2.18 5.90 27.55; 2.18 1.27 27.18; 0.73 1.30 26.23; 2.18 6.08 25.83; 0.72 6.11 24.89; 0.73 1.48 24.50; 2.18 2.32 24.06; 0.73 4.71 23.87; 0.73 -0.12 23.83; 2.18 3.91 23.36; 0.72 7.26 22.12; 2.18 3.71 21.65; 2.17 6.46 21.58; 0.74 1.27 21.48; 2.19 2.10 21.03; 2.17 5.06 20.56; 0.71 5.07 19.59; 2.20 2.28 19.32; 0.75 2.15 18.40; 0.71 4.98 17.84; 2.15 5.75 17.26; 0.76 0.59 17.67; 0.74 3.39 17.19; 2.21 -0.07 16.93; 0.73 10.61 41.03; 2.18 14.67 41.40; 2.18 9.92 41.51; 0.73 12.26 40.81; 2.18 13.25 40.59; 2.18 8.42 40.53; 0.73 8.95 39.55; 2.18 13.60 38.87; 0.73 13.67 37.97; 0.73 9.09 37.77; 2.18 9.94 37.32; 0.73 12.29 36.93; 0.73 7.52 37.02; 2.18 11.47 36.50; 0.73 14.89 35.30; 2.18 11.26 34.79; 2.18 14.07 34.81; 0.73 8.86 34.58; 2.18 9.69 34.11; 2.18 12.67 33.78; 0.73 12.70 32.82; 2.18 9.87 32.39; 0.73 9.90 31.45; 0.73 12.88 31.10; 2.18 13.71 30.64; 0.73 8.51 30.43; 0.73 11.29 30.42; 2.18 7.70 29.93; 0.73 11.07 28.70; 2.18 15.09 28.22; 2.18 10.27 28.20; 0.73 12.66 28.00; 2.18 13.49 27.55; 2.18 8.87 27.18; 0.73 8.89 26.23; 2.18 13.68 25.83; 0.73 13.71 24.89; 0.72 9.08 24.50; 2.18 9.92 24.06; 0.73 12.31 23.87; 0.72 7.48 23.83; 2.18 11.51 23.36; 0.74 14.86 22.12; 2.18 11.31 21.65; 2.19 14.06 21.58; 0.72 8.87 21.48; 2.17 9.70 21.03; 2.19 12.65 20.56; 0.74 12.67 19.59; 2.16 9.87 19.32; 0.71 9.75 18.40; 0.75 12.58 17.84; 2.20 13.35 17.26; 0.69 8.19 17.67; 0.72 10.98 17.19; 2.14 7.53 16.93; 2.90 8.61 6.00; 1.45 9.46 8.18; 0.18 8.63 10.53; 1.95 9.59 12.89; 0.66 8.50 15.01; 1.45 11.14 6.00; 2.90 12.00 8.18; 1.48 11.14 10.59; 0.59 11.97 13.17; 2.15 10.92 15.58; 2.90 13.68 6.00; 1.45 14.53 8.18; -0.18 13.62 10.52; 1.07 14.63 12.70; 2.26 13.62 14.91; 1.45 1.01 6.00; 2.90 1.87 8.18; 1.28 1.03 10.53; 2.40 1.99 12.89; 0.80 0.90 15.01; 2.90 3.55 6.00; 1.45 4.40 8.18; -0.03 3.55 10.59; 0.86 4.37 13.17; 2.21 3.32 15.58; 1.45 6.08 6.00; 2.90 6.93 8.18; 1.63 6.03 10.52; 0.38 7.03 12.70; 2.09 6.03 14.91"}, "notes_on_the_results": {"warnings": ["The electrode's bonds have changed by 0.17 Å rms since it was joined, so it may no longer have the named structure."]}, "run_times": ["structure search with the learned potential PET-MAD and D3 (142 atoms): 478 s on 16 vCPUs (AMD EPYC).", "r²SCAN+rVV10 relaxation of the stack in our DFT code (142 atoms): 821 s on 16 vCPUs (AMD EPYC).", "r²SCAN+rVV10 gating of the stack with frozen ions in our DFT code (142 atoms): 660 s on 16 vCPUs (AMD EPYC).", "r²SCAN+rVV10 gating of the stack with relaxed ions in our DFT code (142 atoms): 1,650 s on 32 vCPUs (AMD EPYC).", "r²SCAN+rVV10 dielectric response of the bulk crystal in our DFT code (14 atoms): 41 s on 16 vCPUs (AMD EPYC)."]}